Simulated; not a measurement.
{"formula": "C4H4ON2S", "space_group": "P-1", "property": "lattice thermal conductivity", "of": {"temperature_K": 600}, "method": {"name": "the phonons' Boltzmann equation with three-phonon, four-phonon and isotope scattering, and wave-like tunnelling between branches, on forces from r²SCAN+rVV10", "program": "The DFT code, phono3py 4.13 and FourPhonon 1.3, with our own scripts for the force constants", "known_error": "In our tests near 300 K, some in PBEsol, crystals that were too anharmonic for this method or had imaginary modes came out at 0.3 to 4 times the measured value."}, "notes": ["An element's sites are numbered in the order in which the structure lists them.", "Wavevectors q are in the reciprocal axes of the conventional cell.", "The remaining notes are on the crystal's structure and ground state.", "In a crystal of molecules, the gap in r²SCAN+rVV10 was typically 35 to 45% narrower than by G₀W₀ in our tests."], "caution": "Some of these results are doubtful; see the notes after them.", "values": {"conductivity_W_per_m_K": null}, "structure": {"cell": {"a": 4.211, "b": 5.929, "c": 10.444, "alpha": 105.77, "beta": 94.18, "gamma": 92.48}, "sites": [["C", "2i", 0.0635, 0.3559, 0.1992], ["C", "2i", 0.1354, 0.6779, 0.3974], ["C", "2i", 0.2102, 0.4484, 0.3231], ["C", "2i", 0.2173, 0.3011, 0.7947], ["H", "2i", 0.1015, 0.1822, 0.1376], ["H", "2i", 0.1427, 0.0471, 0.6149], ["H", "2i", 0.2631, 0.6014, 0.9494], ["H", "2i", 0.3781, 0.3529, 0.3682], ["O", "2i", 0.2478, 0.781, 0.5121], ["N", "2i", 0.0832, 0.2122, 0.6684], ["N", "2i", 0.1435, 0.5213, 0.8575], ["S", "2i", 0.4551, 0.1468, 0.8708]], "relaxed_in": "r²SCAN+rVV10", "starting_structure": "a measured one from the Crystallography Open Database"}, "ground_state": {"method": "r²SCAN+rVV10", "program": "dft", "energy_above_hull_meV_per_atom": 139, "magnetic_order": "none"}, "notes_on_the_results": {"notes": ["The conductivity isn't settled, since the calculation gives its phonons a mean width of 19.5% of their frequencies, counting none as over 100%, which is too wide for the method, whose limit is 8%. That width may be the method's error, since the crystal has stiff bonds, with phonons up to 3223 cm⁻¹, and where such bonds swing, as in a molecular ion, this method can overstate four-phonon scattering. Without four-phonon scattering, whose calculated rates are unsure once they are so high, the mean width would be 3.2%. The fitted force constants give no imaginary phonon.", "Much of the heat would pass by tunnelling between modes, which this method overestimates in a crystal of weakly bound layers, chains or molecules. The solution itself came to 1.37 W/(m K), as a mean over directions. That and the figures below may be far off, and count as no values. In our tests, crystals that were too anharmonic mostly came out at 0.4 to 0.9 times their measured conductivities, but CuI at 4 times. The force constants were fitted to the forces in 142 randomly displaced supercells, with Born charges found by perturbation theory with r²SCAN.", "By direction, the solution came to 0.88 W/(m K) along a, 1.63 along b and 1.30 along c, and its principal values are 0.27, 1.67 and 2.18. The lowest lies 41° from a. The lowest isn't settled, since much of it is tunnelling between modes, which this method overestimates across weakly bound layers or chains. The middle principal value, 1.67, may be too high, since 72% of it is tunnelling between modes, which this method overestimates across weakly bound chains or molecules.", "The heat capacity is 2.57 MJ/(m³ K). In displacements as large as classical thermal motion's, the cubic forces are 18% of the harmonic ones. The strongest bonds set that figure, which says little of a loosely held atom. Over all the modes, most of which carry little heat, the phonons' widths are on average 19.5% of their frequencies, and would be 3.2% without four-phonon scattering. Four-phonon collisions make 45% of the scattering of those that carry the heat.", "Half of the heat is carried by phonons below 39 cm⁻¹, and nine tenths below 92, in a spectrum that reaches 3223 and whose widest gap runs from 1755 to 3053. Half is carried by free paths of over 4.2 nm, in modes that hold 0.44% of the heat capacity. Half is carried by phonons that are faster than 2.8 km/s, and half by those that live longer than 1.3 ps. These medians follow whichever modes still carry the heat, so more scattering can raise them.", "By frequency, in steps of 20 cm⁻¹ from zero, the shares of the heat are 18, 35, 21, 12, 4, 1, 1, 1 and 0%, with 5% above 180. By branch, counted from the lowest at each wavevector, the first 6 carry 29, 28, 22, 7, 4 and 2%, and the other 66 together 9%.", "These are the 8 modes with the largest shares of the heat on this mesh of 315 wavevectors, each with its number of equivalent wavevectors, its frequency, speed and lifetime, and their joint share: branch 1 at q = (1/9, 0, 0), ×2, 19 cm⁻¹, 3.6 km/s, 7.5 ps, 6.3%; branch 3 at q = (0, 0, 1/5), ×2, 38 cm⁻¹, 5.7 km/s, 2.5 ps, 3.4%; branch 3 at q = (1/9, 0, 0), ×2, 35 cm⁻¹, 5.6 km/s, 1.6 ps, 3.3%; branch 2 at q = (0, 1/7, 0), ×2, 26 cm⁻¹, 3.2 km/s, 5.2 ps, 3.0%; branch 3 at q = (0, 1/7, 0), ×2, 33 cm⁻¹, 3.8 km/s, 3.5 ps, 3.0%; branch 1 at q = (1/9, 0, −1/5), ×2, 19 cm⁻¹, 3.1 km/s, 5.1 ps, 2.6%; branch 2 at q = (0, 0, 1/5), ×2, 18 cm⁻¹, 3.4 km/s, 5.2 ps, 2.6%; branch 2 at q = (1/9, 0, 1/5), ×2, 39 cm⁻¹, 3.5 km/s, 3.5 ps, 2.0%. The modes nearest Γ also stand for the longer waves that the mesh misses, so their shares, and those of the lowest frequencies, depend on the mesh. The four-phonon rates are sampled at random, so the lifetime and share of a mode that is scattered mostly that way can be far off.", "It would be 35% higher without four-phonon scattering, the same with one isotope of each element, and the same by relaxation times. Tunnelling between modes gives 75% of it, or 1.0 W/(m K), which is left out of the shares of the heat above. Our own correction for the longest sound waves, which phono3py's mesh samples poorly, gives 4% of the conductivity. In grains of 100 nm, whose walls scatter every phonon, it is 1.35 W/(m K), or 99% as much. That includes 1.0 W/(m K) of tunnelling, which was calculated again with the walls' scattering added to the modes' widths. Of the heat in those grains, tunnelling aside, half is carried below 40 cm⁻¹ and nine tenths below 96, and the lowest three branches carry 77%. Tunnelling isn't calculated again for the mean values without four-phonon scattering and with one isotope of each element, but is held at 1.0 W/(m K).", "By the fitted force constants, the lowest optical mode at Γ is 58 cm⁻¹, moving the atoms mostly along a, with 49% of its kinetic energy on S, 27% on C (11% on C4) and 20% on N (11% on N2); and the lowest mode of the waves that double the cell, at q = (0, 0, 1/2), is 29 cm⁻¹, with 36% of its kinetic energy on C (14% on C2 and 10% on C3), 27% on O, 18% on N (14% on N1) and 16% on S. Under 40 cm⁻¹ the fit can be off by tens of cm⁻¹, and can hide a weak instability. A mode can be low because its atoms are heavy, so these shares needn't show which atom is held most loosely.", "At 600 K its phonons are strongly damped. Heat then also shifts their frequencies, which is left out, and can change the value by a third or more. The widths and the four-phonon share may be too high, and the conductivity too low, since the crystal has stiff bonds, with phonons up to 3223 cm⁻¹, and where such bonds swing, as in a molecular ion, this method can overstate four-phonon scattering. Hydrogen's zero-point motion is large, and its effect on the force constants is left out. In our test, r²SCAN gave LiH 1.5 times its measured conductivity, and NaH 3 times a pressed pellet's.", "In its harmonic spectrum, by frozen waves, a mode at Γ or on the zone's boundary is too soft, beside the calculation's noise, to be sure of its frequency or that it's real.", "The remaining notes are on the crystal's structure and ground state.", "Another structure of this formula, a measured one (COD 4506048) in space group P2_1/c, made of separate C₄H₄ON₂S molecules whose atoms are bonded differently, lies 7 meV per atom below the crystal."]}, "run_times": {"this_property": ["Drawing of randomly displaced supercells: 5 s on 4 vCPUs (AMD EPYC).", "r²SCAN+rVV10 single point, 146 runs: from 6 s (96 atoms, 4 k-points) to 38 s (120 atoms, 4 k-points) on 16 vCPUs (Intel Xeon), summing to 25 min.", "r²SCAN DFPT permittivity and Born charges with their ground state (24 atoms, 40 k-points, further k-points of its own for the field's response): 35 s on 16 vCPUs (Intel Xeon).", "phono3py and FourPhonon, phonon Boltzmann transport with three-phonon scattering and randomly sampled four-phonon processes, after a fit of force constants to given forces (24 atoms, 315 three-phonon q-points): 21 min on 16 vCPUs (AMD EPYC).", "Together these used 13 vCPU-hours."]}}